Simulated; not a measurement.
{"formula": "Ba2Ag2NiO2Se2", "space_group": "I4/mmm", "property": "effective masses", "method": {"name": "r²SCAN without spin–orbit coupling or phonons, as the bare bands' conductivity masses, averaged over each edge's carriers at 300 K", "program": "The DFT code and BoltzTraP2 26.3.1", "known_error": "We have no test on magnets, whose masses depend strongly on the functional."}, "notes": ["A carrier's mass is the harmonic mean over directions.", "The distance to the next band is the least at one k-point, among the states within 0.1 eV of the edge.", "The masses are averaged over magnetic domains.", "The moments are held in their order, which a real crystal may have lost at 300 K. Another order, even of nearly the same energy, can halve or double a heavy mass.", "The remaining notes are on the crystal's structure and ground state.", "r²SCAN can choose the wrong magnetic order, or give one to a crystal that really has none."], "caution": "Some of these results are doubtful; see the notes after them.", "values": {"electron_mass_mₑ": 0.96, "electron_masses_by_direction_mₑ": {"in the ab plane": 1.9, "along c": 0.49}, "electron_density_of_states_mass_mₑ": 0.85, "effective_density_of_conduction_states_at_300_K_per_cm3": 2e+19, "distance_to_the_next_conduction_band_of_its_spin_eV": 1.18, "hole_mass_mₑ": 0.83, "hole_masses_by_direction_mₑ": {"in the ab plane": 0.63, "along c": 2.3}, "hole_density_of_states_mass_mₑ": 1.6, "effective_density_of_valence_states_at_300_K_per_cm3": 5e+19, "distance_to_the_next_valence_band_of_its_spin_eV": 0.0}, "structure": {"cell": {"a": 4.219, "c": 20.015}, "sites": [["Ag", "4d", 0, 0.5, 0.25], ["Ba", "4e", 0, 0, 0.4143], ["Ni", "2a", 0, 0, 0], ["O", "4c", 0, 0.5, 0], ["Se", "4e", 0, 0, 0.161]], "relaxed_in": "r²SCAN", "starting_structure": "a calculated one from the Open Quantum Materials Database"}, "ground_state": {"method": "r²SCAN", "program": "dft", "energy_above_hull_meV_per_atom": 62, "magnetic_order": "antiferromagnetic"}, "notes_on_the_results": {"notes": ["Two bands of one spin meet at the valence top.", "The gap of these bands, 0.53 eV, is well under HSE06's, 1.52, but HSE06 can overstate the gaps of such compounds, so either may be the nearer.", "The real crystal may be a metal, without these band edges.", "The magnetic cell is twice as large as the crystal's primitive cell. That folds the bands, so the next band can be the same one, brought from another wavevector.", "The remaining notes are on the crystal's structure and ground state.", "Without a U, the gap in r²SCAN of a compound with moments on an open d shell can be several times too narrow."]}, "run_times": {"this_property": ["r²SCAN single point with band energies, 7 runs (18 atoms, 128 k-points, spin-polarised): from 47 s (bands at 37 k-points) to 3.3 min (bands at 1 k-point) on 16 vCPUs, summing to 13 min.", "BoltzTraP2, band interpolation and Boltzmann transport (18 atoms, 8 bands, 647 irreducible k-points): 15 s on 4 vCPUs (AMD EPYC).", "Together these used 3.5 vCPU-hours."]}}